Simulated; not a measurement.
{"material": "amorphous Al₇₃Y₁₇Sc₁₀ oxynitride with 36% N", "family": "amorphous high-κ oxides", "design": {"base": "Al", "second": "Y", "second_percent": 17, "third": "Sc", "third_percent": 10, "fourth": null, "fourth_percent": 0, "nitrogen": 36}, "nominal_atomic_percent": {"Al": 32.14, "N": 20.15, "O": 35.82, "Sc": 4.4, "Y": 7.49}, "method": "One cell of this glass, which learned potentials quenched from the melt and DFT then relaxed. One cell's values scatter about the glass's. Springs kept the hot anions from pairing. So fast a quench leaves more disorder than a real glass has, and the composition may really crystallise or unmix. VASP then calculated the cells in r²SCAN+rVV10 at one k-point, without spin. A cell counts as relaxed if no force is over 0.15 eV/Å. A learned potential proposes how the ions follow a strain or a field, and directions in which it slides are pinned. That can leave one cell's modulus a fifth too high. The moduli are Voigt's averages, an upper bound. Neighbours are counted within 1.32 times the cation's usual distance to its three nearest anions, and their means are over the cations. The mean bond length averages each kind of bond's median. The formation energy is from the elements' crystals and molecules, whose runs had their own cutoff and k-meshes, with no correction. The electrons' responses are plain r²SCAN's. The spectrum is of independent electrons on a finer mesh, with the empty bands raised by HSE06's shift. Tauc's line is fitted where α is 30,000 to 200,000 per cm, and no gap is given where it ends well below the cells' lowest transitions. The index is at 633 nm, from ε∞ in a finite field, with that spectrum's dispersion.", "check_against_measurements": {"summary": "Against measurements on dense films and bulk glasses of oxides and oxynitrides, this method's mean error, and its root-mean-square error in a change, were: density 1% low and 5% (45 cases); Young's modulus 18% low and 21% (29 cases); index 1% high and 3% (34 cases); dielectric constant κ 3% low and 37% (76 cases); Tauc gap 13% low and 23% (31 cases, and 1 with no value). Over amorphous materials of all sorts, they were 1% high and 2% for 50 bond lengths, and 1% high and 13% for 53 coordination numbers. No formation energy or thermal conductivity was compared.", "properties": {"density": {"bar": "met", "least_change_taken_as_resolved": "12%"}, "Young's modulus": {"bar": "missed, with an error in a change of 21% (23% among films), against a bar of 11% and 64% for predicting no change", "least_change_taken_as_resolved": "26%"}, "refractive index": {"bar": "missed, with an error in a change of 4.1% among films, against a bar of 3.5% and 19% for predicting no change", "least_change_taken_as_resolved": "7%"}, "dielectric constant κ": {"bar": "missed, with an error in a change of 37% (45% among films), against a bar of 15% and 90% for predicting no change", "least_change_taken_as_resolved": "57%"}, "Tauc gap": {"bar": "missed, with an error in a change of 23%, against a bar of 9% and 39% for predicting no change", "least_change_taken_as_resolved": "26%"}, "mean bond length": {"bar": "missed, with an error in a change of 2.7% among films, against a bar of 2% and 22% for predicting no change", "least_change_taken_as_resolved": "4%"}, "mean coordination number": {"bar": "missed, with an error in a change of 13% (15% among films), against a bar of 10% and 69% for predicting no change", "least_change_taken_as_resolved": "17%"}}}, "atoms_in_the_cell": {"Al": 32, "N": 20, "O": 36, "Sc": 4, "Y": 8}, "density_g_per_cm3": 3.653, "youngs_modulus_gpa": 156.745, "mean_coordination": 4.682, "mean_bond_length_angstrom": 1.982, "formation_energy_ev_per_atom": -2.647, "static_dielectric_constant": 12.506, "refractive_index": 1.962, "tauc_gap_ev": 4.377, "bulk_modulus_gpa": 130.95, "shear_modulus_gpa": 60.263, "electronic_dielectric_constant": 3.729, "hse06_gap_between_levels_at_gamma_ev": 3.894, "failures": [], "structure_from_the_learned_potential": {"cubic_cell_side_angstrom": 10.592, "positions_angstrom": {"Al": [[2.01, 9.981, 5.852], [9.328, 0.939, 1.719], [3.046, 2.883, 4.283], [1.675, 2.172, 7.595], [2.22, 9.985, 8.989], [4.053, 0.934, 5.76], [4.22, 7.001, 7.975], [1.587, 1.283, 0.209], [4.9, 1.512, 8.75], [4.641, 9.616, 2.172], [2.255, 7.745, 3.956], [9.262, 2.78, 0.058], [8.204, 6.26, 3.923], [1.221, 3.088, 2.003], [4.678, 6.969, 1.805], [6.723, 2.582, 0.483], [7.658, 7.839, 8.821], [10.481, 9.417, 3.6], [9.113, 2.78, 7.387], [9.921, 9.789, 7.985], [7.322, 3.945, 5.772], [7.065, 0.85, 7.013], [8.177, 8.953, 5.812], [0.141, 9.196, 0.517], [7.834, 5.76, 0.71], [2.58, 5.32, 2.497], [10.506, 6.569, 2.185], [4.235, 1.81, 2.059], [8.096, 0.115, 9.569], [1.512, 7.833, 7.29], [2.041, 6.764, 10.315], [4.283, 3.703, 7.172]], "N": [[5.832, 7.562, 8.573], [4.249, 1.53, 4.052], [8.696, 8.54, 7.482], [8.1, 1.307, 0.339], [3.724, 8.436, 3.142], [2.7, 7.832, 8.829], [3.25, 6.104, 1.002], [2.362, 5.96, 4.154], [1.073, 9.657, 7.51], [2.72, 2.511, 1.119], [5.938, 2.494, 2.107], [0.055, 2.066, 1.061], [9.698, 9.778, 1.963], [8.233, 6.268, 9.609], [8.62, 6.715, 2.112], [8.171, 3.958, 1.007], [7.428, 4.536, 4.031], [7.874, 2.184, 5.979], [0.236, 2.955, 6.697], [5.638, 3.033, 9.616]], "O": [[6.764, 10.14, 5.829], [1.835, 8.221, 5.588], [9.428, 3.295, 9.052], [9.861, 5.513, 4.059], [1.398, 1.23, 9.055], [3.145, 3.864, 5.786], [0.607, 7.86, 3.212], [2.313, 1.237, 6.191], [8.935, 1.827, 3.25], [1.284, 2.896, 3.805], [5.721, 4.4, 6.38], [3.798, 4.081, 3.123], [3.888, 0.031, 8.961], [8.319, 4.551, 7.141], [0.546, 7.434, 0.577], [1.468, 5.194, 9.678], [5.364, 8.412, 1.008], [3.834, 9.832, 5.912], [0.631, 6.332, 7.103], [6.043, 5.762, 1.006], [5.135, 1.755, 6.917], [0.818, 4.878, 1.999], [4.296, 7.023, 6.197], [7.395, 9.134, 10.146], [1.148, 10.442, 4.302], [4.236, 5.213, 8.289], [1.668, 10.05, 0.188], [3.23, 2.798, 8.286], [4.386, 0.33, 1.128], [9.79, 9.83, 9.753], [6.242, 9.858, 3.08], [8.834, 0.746, 7.911], [6.441, 0.401, 8.681], [5.31, 6.345, 3.435], [7.567, 7.647, 4.774], [9.323, 9.886, 4.857]], "Sc": [[5.907, 4.468, 2.584], [5.316, 9.22, 9.662], [4.204, 5.537, 4.933], [9.022, 3.893, 2.891]], "Y": [[5.284, 8.513, 4.89], [3.443, 4.132, 10.149], [10.089, 5.386, 8.688], [10.371, 1.448, 5.026], [0.854, 4.945, 5.471], [7.616, 8.741, 1.736], [6.542, 5.058, 8.617], [6.707, 1.291, 3.915]]}}, "structure_relaxed_by_dft": {"cubic_cell_side_angstrom": 10.587, "positions_angstrom": {"Al": [[2.014, 9.979, 5.837], [9.313, 0.935, 1.728], [3.04, 2.897, 4.273], [1.674, 2.166, 7.6], [2.219, 9.979, 8.984], [4.05, 0.946, 5.754], [4.21, 7.001, 7.971], [1.587, 1.278, 0.219], [4.887, 1.515, 8.746], [4.646, 9.616, 2.17], [2.261, 7.736, 3.949], [9.252, 2.769, 0.064], [8.206, 6.241, 3.947], [1.209, 3.093, 1.997], [4.65, 6.996, 1.827], [6.726, 2.583, 0.482], [7.66, 7.841, 8.821], [10.479, 9.396, 3.599], [9.107, 2.762, 7.387], [9.918, 9.792, 7.977], [7.319, 3.949, 5.777], [7.062, 0.852, 7.013], [8.177, 8.945, 5.812], [0.135, 9.198, 0.51], [7.831, 5.743, 0.713], [2.576, 5.315, 2.495], [10.509, 6.577, 2.13], [4.228, 1.816, 2.061], [8.09, 0.113, 9.568], [1.508, 7.837, 7.273], [2.037, 6.759, 10.296], [4.29, 3.696, 7.173]], "N": [[5.83, 7.561, 8.566], [4.247, 1.546, 4.045], [8.689, 8.546, 7.489], [8.092, 1.301, 0.35], [3.733, 8.418, 3.126], [2.69, 7.839, 8.819], [3.238, 6.112, 1.002], [2.382, 5.952, 4.153], [1.075, 9.662, 7.497], [2.715, 2.512, 1.122], [5.928, 2.499, 2.098], [0.052, 2.057, 1.065], [9.689, 9.763, 1.965], [8.238, 6.276, 9.615], [8.631, 6.67, 2.128], [8.162, 3.947, 1.008], [7.408, 4.515, 4.025], [7.863, 2.19, 5.983], [0.237, 2.95, 6.702], [5.637, 3.034, 9.609]], "O": [[6.766, 10.133, 5.831], [1.843, 8.222, 5.574], [9.418, 3.281, 9.052], [9.833, 5.466, 4.138], [1.412, 1.226, 9.062], [3.154, 3.857, 5.785], [0.613, 7.837, 3.199], [2.307, 1.236, 6.187], [8.933, 1.834, 3.255], [1.284, 2.904, 3.797], [5.716, 4.408, 6.373], [3.8, 4.079, 3.106], [3.89, 0.025, 8.952], [8.312, 4.549, 7.145], [0.528, 7.43, 0.545], [1.467, 5.183, 9.67], [5.36, 8.412, 1.004], [3.836, 9.838, 5.896], [0.64, 6.333, 7.105], [6.039, 5.77, 0.988], [5.127, 1.767, 6.916], [0.796, 4.884, 2.01], [4.289, 7.016, 6.194], [7.386, 9.129, 10.141], [1.159, 10.431, 4.28], [4.225, 5.214, 8.283], [1.669, 10.039, 0.193], [3.236, 2.789, 8.287], [4.375, 0.338, 1.132], [9.782, 9.827, 9.747], [6.242, 9.862, 3.071], [8.828, 0.755, 7.911], [6.436, 0.411, 8.68], [5.32, 6.354, 3.431], [7.562, 7.646, 4.769], [9.337, 9.87, 4.866]], "Sc": [[5.899, 4.477, 2.562], [5.317, 9.224, 9.655], [4.237, 5.522, 4.937], [9.023, 3.896, 2.895]], "Y": [[5.286, 8.511, 4.897], [3.447, 4.134, 10.153], [10.073, 5.374, 8.665], [10.395, 1.447, 5.019], [0.877, 4.941, 5.478], [7.601, 8.706, 1.735], [6.529, 5.079, 8.622], [6.705, 1.308, 3.912]]}}, "run_times": ["melt and quench on the learned potential PET-MAD-S 1.6 (with VASP's single points, to correct its pressure), 6 runs (100 to 102 atoms): 2,816 to 7,094 s each on 4 vCPUs (AMD EPYC, Intel Xeon).", "r²SCAN+rVV10 relaxation in VASP, 6 runs (100 to 102 atoms): 302 to 825 s each on 16 vCPUs (AMD EPYC, Intel Xeon).", "r²SCAN response to a field in VASP, 4 runs (100 to 102 atoms): 666 to 1,658 s each on 16 vCPUs (AMD EPYC, Intel Xeon).", "r²SCAN+rVV10 force constants in VASP, 4 runs (100 to 102 atoms): 524 to 905 s each on 16 vCPUs (AMD EPYC, Intel Xeon).", "r²SCAN+rVV10 elastic constants in VASP, 6 runs (100 to 102 atoms): 597 to 1,675 s each on 16 vCPUs (AMD EPYC, Intel Xeon).", "HSE06 levels in VASP, 4 runs (100 to 102 atoms): 123 to 239 s each on 16 vCPUs (AMD EPYC, Intel Xeon).", "r²SCAN optical spectrum in VASP, 4 runs (100 to 102 atoms): 605 to 2,158 s each on 16 vCPUs (AMD EPYC, Intel Xeon)."]}